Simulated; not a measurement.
{"formula": "NiZn2Al", "space_group": "Pmmn", "property": "orbital make-up of the electronic states", "method": {"name": "r²SCAN, with Löwdin's projections of the states", "program": "our DFT code", "known_error": "In our tests on 61 crystals, our DFT code and VASP agreed within 0.05 eV on a centre and 1 point on a share nine times in ten, but another choice of orbitals often changes a share by 10 to 60% of itself, and typically moves a centre by 0.1 eV, or by 0.3 for an early metal's d and 0.7 for a metal's p."}, "notes": ["Our DFT code projects the states on free atoms' orbitals, made orthogonal by Löwdin's method, and our own script averages over energy, so counts and shares are approximate.", "A shell's centre is the mean energy of the middle 80% of its filled states, over all its element's atoms, and its marks are the means around their 10% and 90% points. Its count includes its share of the bonds, so a formally empty shell has one too.", "In our tests against measurement (in arXiv:1505.05245 and arXiv:2007.11150), r²SCAN put the d states of Zn and Cd 1.6 to 3.2 eV too high.", "Energies are from the Fermi level, and states are counted down to −12 eV, or −17 for Zn 3d and Al 3p. A shell may have gaps between its marks, so its centre is a mean and needn't be a level. Weight in a distant band can pull a mark far out, and the centre too.", "Densities of states are of both spins, and are converged to about 5%, except beside narrow peaks and in dips. Those at the Fermi level are averaged over about 0.1 eV, so beside a steep edge they take in its tail.", "The rest of the states lies in shells that aren't named, such as most elements' outer s, or in no orbital, as between the atoms. Most metals' empty p shells aren't projected on, so their neighbours' counts and shares take in part of that weight."], "structure": {"origin_choice": 2, "cell": {"a": 4.231, "b": 5.205, "c": 4.644}, "sites": [["Ni", "2a", 0.25, 0.25, 0.156], ["Zn", "4e", 0.25, 0.003, 0.6563], ["Al", "2b", 0.25, 0.75, 0.135]], "relaxed_in": "r²SCAN", "starting_structure": "a calculated one from the Open Quantum Materials Database"}, "values": {"filled_shells": {"Ni 3d": {"electrons_per_atom": 9.0, "centre_eV": -2.14, "lower_mark_eV": -3.5, "upper_mark_eV": -1.1}, "Zn 3d": {"electrons_per_atom": 9.9, "centre_eV": -8.07, "lower_mark_eV": -8.6, "upper_mark_eV": -7.4}, "Al 3p": {"electrons_per_atom": 3.1, "centre_eV": -4.48, "lower_mark_eV": -8.8, "upper_mark_eV": -1.0}}, "states_at_the_fermi_level_per_eV_per_atom": 0.28, "mean_states_per_eV_per_atom_in_ranges_from_the_fermi_level": {"−1.5 to 0 eV": 0.44, "−0.3 to 0 eV": 0.27, "0 to 0.3 eV": 0.28, "0 to 1.5 eV": 0.2}, "shares_at_the_fermi_level_percent": {"Ni 3d": 34, "Al 3p": 32, "Zn 3d": 2, "the rest": 33}, "states_at_the_fermi_level_per_eV_per_atom_of_its_element": {"Ni 3d": 0.39, "Zn 3d": 0.011, "Al 3p": 0.36}}, "ground_state": {"method": "r²SCAN", "program": "our DFT code", "energy_above_hull_meV_per_atom": 100, "magnetic_order": "none"}, "notes_on_the_results": {"notes": ["Within 1.5 eV of the Fermi level the density of states, per eV and atom and averaged over about 0.1 eV, is highest (0.70) at −1.30 eV. Within 1.5 eV of the Fermi level it is lowest (0.13) at +1.15 eV."]}, "run_times": {"this_property": ["Our DFT code, r²SCAN single point with density of states (8 atoms, 504 k-points, 2,912-point k-mesh for the density of states): 31 s on 16 vCPUs (Intel Xeon)."]}}